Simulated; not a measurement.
{"formula": "SrAg2SnSeS3", "space_group": "P1", "property": "band gap", "method": {"name": "HSE06, without phonons or spin–orbit coupling, but for the values that name the coupling", "program": "dft", "known_error": "In our tests on 80 compounds of Cu or Ag, HSE06 missed the measured gap by 0.35 eV on average, and was usually too narrow."}, "notes": ["The change that spin–orbit coupling makes to the gap is from HSE06 made self-consistent with it.", "Coordinates of k are in the reciprocal axes of the conventional cell."], "values": {"band_gap_eV": 0.95, "gap_type": "indirect", "valence_top_at": "zone-boundary point k = (0.5, 0.5, −0.5)", "conduction_bottom_at": "Γ", "least_direct_gap_eV": 1.61, "least_direct_gap_at": "zone-boundary point k = (0.5, 0.5, −0.5)", "band_gap_with_spin_orbit_eV": 0.94, "least_direct_gap_with_spin_orbit_eV": 1.61}, "structure": {"cell": {"a": 6.285, "b": 6.317, "c": 6.347, "alpha": 111.69, "beta": 113.09, "gamma": 103.3}, "sites": [["Ag", "1a", 0, 0, 0], ["Ag", "1a", 0.3934, 0.3636, -0.0029], ["Sr", "1a", 0.193, 0.6754, 0.5077], ["Sn", "1a", 0.6808, 0.1618, 0.4901], ["Se", "1a", 0.0678, 0.551, 0.9087], ["S", "1a", 0.3046, 0.1856, 0.489], ["S", "1a", 0.6654, 0.1482, 0.1009], ["S", "1a", 0.7125, 0.7953, 0.5051]], "relaxed_in": "r²SCAN+rVV10", "starting_structure": "a calculated one from the Open Quantum Materials Database"}, "ground_state": {"method": "r²SCAN+rVV10", "program": "dft", "energy_above_hull_meV_per_atom": 29, "band_gap_eV": 0.41, "band_gap_with_spin_orbit_eV": 0.41, "magnetic_order": "none"}, "run_times": {"this_property": ["HSE06 single point with band energies, 2 runs (8 atoms, bands at 1 k-point): 11 s (3×3×3 k-mesh) and 25 s (100 k-points) on 16 vCPUs (AMD EPYC).", "HSE06 single point (8 atoms, 100 k-points): 28 s on 16 vCPUs (AMD EPYC).", "HSE06+SOC single point with band energies (8 atoms, 3×3×3 k-mesh, bands at 1 k-point): 69 s on 16 vCPUs (AMD EPYC).", "Together these used 35 vCPU-minutes."]}}